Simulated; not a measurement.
{"formula": "Cs2MnF6", "space_group": "Fm-3m", "property": "electronic permittivity and Born charges", "method": {"name": "HSE06 perturbation theory, with the ions held, on the structure from r²SCAN+U (U = 1.7 eV on Mn), in its magnetic order", "program": "dft", "known_error": "In our tests of HSE06 on 15 magnetic insulators, beside four in which it gave no value or didn't finish, the electronic permittivity was typically 6% from the measured one, and no crystal's mean error was much over 10%, except in two compounds of Eu, whose values were 20 and 51% too high."}, "notes": ["The indices and the reflectance, at normal incidence, hold well below the gap and above the vibrations, and the polarisability is by Clausius and Mossotti's relation.", "Tensors have x along a and y in the plane of a and b, and a Born tensor is that of the atom at its site's listed position, with a row for each direction of the field.", "The structure's stability wasn't tested in HSE06.", "The remaining notes are on the crystal's structure and ground state.", "In our tests on five chlorides and bromides, the gap in r²SCAN with a U was up to 1.5 eV too narrow. We have tested no fluoride, whose gap may be several eV too narrow.", "r²SCAN+U can choose the wrong magnetic order, or give one to a crystal that really has none."], "caution": "The crystal's structure or ground state is in some doubt; see the notes after the results.", "structure": {"cell": {"a": 8.945}, "sites": [["Cs", "8c", 0.25, 0.25, 0.25], ["Mn", "4a", 0, 0, 0], ["F", "24e", 0.203, 0, 0]], "relaxed_in": "r²SCAN+U (U = 1.7 eV on Mn)", "starting_structure": "a calculated one from the Materials Project"}, "values": {"electronic_permittivity": 2.16, "refractive_index": 1.47, "principal_refractive_indices": [1.468, 1.468, 1.468], "birefringence": 0.0, "reflectance_below_the_gap": 0.036, "electronic_polarisability_Å3_per_formula_unit": 11.9, "electronic_permittivity_tensor": [[2.16, 0, 0], [0, 2.16, 0], [0, 0, 2.16]], "born_charges_e": [{"site": "Cs", "mean": 1.31}, {"site": "Mn", "mean": 3.23}, {"site": "F", "mean": -0.98, "tensor": [[-1.53, 0, 0], [0, -0.7, 0], [0, 0, -0.7]]}]}, "ground_state": {"method": "r²SCAN+U", "program": "dft", "energy_above_hull_meV_per_atom": 0, "magnetic_order": "ferromagnetic", "kind_of_order_is_decided_in_this_method": false}, "notes_on_the_results": {"notes": ["The remaining notes are on the crystal's structure and ground state.", "The magnetic order is undecided, since the lowest states are too close to rank with confidence.", "The gap depends on the order: in r²SCAN+U and on the same k-points, another state, with opposed spins and no net moment, has a gap that is 0.12 eV wider."]}, "run_times": {"this_property": ["HSE06 single point (9 atoms, 16 k-points, spin-polarised): 9 s on 16 vCPUs (AMD EPYC).", "HSE06 DFPT permittivity and Born charges with their ground state (9 atoms, 16 k-points, further k-points of its own for the field's response, spin-polarised): 76 s on 16 vCPUs (AMD EPYC).", "Together these used 23 vCPU-minutes."]}}